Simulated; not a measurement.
{"formula": "Zr2WO4(PO4)2", "space_group": "Pbcn", "property": "point defect", "of": {"defect": "Co on Zr's site"}, "method": {"name": "DD-RSH-CAM supercell at one k-point, with the atoms held where r²SCAN left them after a search in PBEsol, and corrected for its size", "program": "VASP 6.6.1, with our DFT code for the band gap and the permittivities, and pydefect 0.10.1 for the correction", "known_error": "Only four levels of V to Ni in semiconductors were checked, which were 0.5 eV from measured ones on average and up to 1.2."}, "notes": ["Charges from +3 to −3 were calculated, in a supercell of 68 atoms whose images lie 9.2 Å apart. There, at one mean-value k-point, away from Γ, VASP relaxed 35 defect structures with PBEsol, and then, with r²SCAN, the best at each charge that the defect held. A relaxation stops, often at its first step in the second functional, once it is predicted to gain under 4 meV more in the first or 8 meV in the second, and that gain is counted. One that runs out of steps may have up to 50 meV left. The size correction (after Kumagai and Oba) uses a static permittivity of 8.0 to 9.4 by axis.", "The remaining notes are on the crystal's structure and ground state.", "In a wide-gap oxide of Ti, V, Nb, Ta, Mo or W, the gap in r²SCAN is typically 0 to 15% below the measured edge of absorption, by our tests."], "caution": "Some of these results are doubtful; see the notes after them.", "structure": {"cell": {"a": 12.385, "b": 9.23, "c": 9.407}, "sites": [["Zr", "8d", 0.1307, 0.226, 0.0479], ["W", "4c", 0, 0.5384, 0.25], ["P", "8d", 0.1433, 0.1169, 0.3947], ["O", "8d", 0.0279, 0.1698, 0.4168], ["O", "8d", 0.0701, 0.3503, 0.8727], ["O", "8d", 0.0939, 0.4263, 0.1602], ["O", "8d", 0.1517, 0.0449, 0.9289], ["O", "8d", 0.1764, 0.1412, 0.239], ["O", "8d", 0.2192, 0.2008, 0.4935]], "relaxed_in": "r²SCAN", "starting_structure": "a calculated one from the Materials Project"}, "values": {"host_band_gap_eV": 7.57, "stable_charges": null, "transition_levels": [{"charges": "+3/+1", "above_valence_band_eV": null, "below_conduction_band_eV": null}, {"charges": "+1/-1", "above_valence_band_eV": null, "below_conduction_band_eV": null}, {"charges": "-1/-2", "above_valence_band_eV": null, "below_conduction_band_eV": null}, {"charges": "-2/-3", "above_valence_band_eV": null, "below_conduction_band_eV": null}]}, "ground_state": {"method": "r²SCAN", "program": "our DFT code", "energy_above_hull_meV_per_atom": 5, "magnetic_order": "none"}, "notes_on_the_results": {"notes": ["VASP then ran DD-RSH-CAM on eight of the defect's structures and on the perfect cell, with the atoms held. Those are the states that were stable in r²SCAN or might become so, with any other spin that lay lowest in PBEsol but that neither of the two could hold, and the hybrid hasn't tested any other charge. The valence-band top is the perfect cell's highest level, moved by r²SCAN's step from its k-point to the true top, and the gap of 7.6 eV is DD-RSH-CAM's by our DFT code. These values leave out spin–orbit coupling, which narrows the ground state's gap by 0.02 eV. DD-RSH-CAM's share of exact exchange falls from 100% at short range to 33% at long range, which is the inverse of the crystal's electronic permittivity, and is half way between at 0.4 Å. Where a band edge is made of d levels whose shell isn't full, DD-RSH-CAM's gap can be far too wide: by 1 to 3 eV in the monoxides from MnO to NiO (Liu et al., 2020, J. Phys.: Condens. Matter 32, 015502). In our tests it is 0.7 eV too wide in TiO₂, whose shell is empty, and in LiCoO₂, whose cobalt has no moment, it is 6.5 eV where HSE06 gives 4.2.", "As the Fermi level rises through the gap, the defect's charge seems to go from +3 to +1, then −1, then −2, then −3. (+3/+1) isn't settled, and came out 0.65 eV above the valence-band top and 6.92 eV below the conduction-band bottom. It takes more than one electron at once (negative U), and there the charge +2 lies 2.48 eV higher. (+1/−1) isn't settled, and came out 1.99 eV above the valence-band top and 5.58 eV below the conduction-band bottom. It takes more than one electron at once (negative U), and there the charge 0 lies 0.26 eV higher. (−1/−2) isn't settled, and came out 4.51 eV above the valence-band top and 3.06 eV below the conduction-band bottom. (−2/−3) isn't settled, and came out 6.48 eV above the valence-band top and 1.10 eV below the conduction-band bottom.", "Counting from the valence-band top, the study from r²SCAN's energies, in HSE06's gap of 5.3 eV, has (+1/0) at 0.67 eV; (0/−1) at 1.70 eV; (−1/−2) at 3.35 eV. That puts (+1/0) 4.61 eV, (0/−1) 3.57 eV and (−1/−2) 1.93 eV below HSE06's conduction-band bottom.", "At a charge of −1, with four unpaired electrons and 89% of the atoms' spin on one Co, it has 6 O at 1.92 to 2.12 Å, where Zr had 6 O at 2.03 to 2.18 Å. At a charge of −2, with three unpaired electrons and 96% of the atoms' spin on one Co, it has 6 O at 2.04 to 2.13 Å, where Zr had 6 O at 2.03 to 2.18 Å. At a charge of −3, with four unpaired electrons and 72% of the atoms' spin on one Co, it has 6 O at 2.02 to 2.14 Å, where Zr had 6 O at 2.03 to 2.18 Å. At a charge of +1, with four unpaired electrons and 60% of the atoms' spin on one Co, it has 6 O at 1.86 to 2.07 Å, where Zr had 6 O at 2.03 to 2.18 Å. At a charge of +3, with four unpaired electrons and 45% of the atoms' spin on one Co, it has 6 O at 1.83 to 1.92 Å, where Zr had 6 O at 2.03 to 2.18 Å.", "At a charge of +3, DD-RSH-CAM leaves a force of 5.8 eV/Å, net of any in the perfect cell, on an atom, so that state might gain up to some tenths of an eV by relaxing.", "Where Co has a partly filled d or f shell, its levels are less sure, since its structures and spins come from semilocal functionals, and a hybrid too can misplace such a shell. At a charge of +3 the host's own atoms have taken moments in the hybrid, which the runs without spin lack. That can make it far too stable, so these levels and energies can't be trusted.", "No charge more positive than +3 was calculated, though it may reach one, so a level may be missing. Only the nearest neighbours are listed, so longer bonds may be left out."]}, "run_times": {"this_property": ["Our DFT code, r²SCAN DFPT permittivity and Born charges with their ground state (68 atoms, 8 k-points, further k-points of its own for the field's response): 80 s on 16 vCPUs (Intel Xeon).", "Our DFT code, RPA@r²SCAN dielectric matrix at one q-point with its ground state (68 atoms, 1 k-point, 4,486 empty bands, 100 eV screening cutoff): 9.8 min on 16 vCPUs (AMD EPYC).", "Our DFT code, DD-RSH-CAM single point (68 atoms, 4 k-points): 4.7 min on 32 vCPUs (AMD EPYC).", "Our DFT code, DD-RSH-CAM's screened stand-in single point with band energies (68 atoms, 4 k-points, bands at 3 k-points): 6.2 min on 32 vCPUs (Intel Xeon).", "Our DFT code, HSE06 single point with band energies (68 atoms, 4 k-points, bands at 3 k-points): 6.5 min on 32 vCPUs (AMD EPYC).", "Our DFT code, r²SCAN single point with band energies (68 atoms, 24 k-points, bands at 4 k-points): 24 s on 16 vCPUs (AMD EPYC).", "Our DFT code, r²SCAN DFPT Γ-point phonons, permittivity and Born charges with their ground state (68 atoms, 8 k-points, further k-points of its own for the field's response): 4.9 min on 16 vCPUs (AMD EPYC).", "pydefect, finite-size charge corrections, 47 runs: 2 to 4 s each on 4 vCPUs, summing to 2.0 min.", "Its runs, timed or not, include those on the perfect crystal, and the semilocal search for the defect's structures."]}}